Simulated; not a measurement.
{"series": "The ions of Mo(O)X2, in the gas", "what_changes": "the ligand X", "about": "These values are gathered from the members' own records, and the series may have further members that aren't given here. A pair of members is compared in the methods that have both. The methods disagree on it if two put it in opposite orders, each by more than any stated margin, and it's otherwise too close to tell if one is within that margin. Signs are counted likewise. A percentage is null where the mean size is within the margin. Agreement between methods doesn't show that they're right.", "quantities": [{"quantity": "the vertical ionisation energy, in eV", "methods_and_checks": ["Single points in PySCF, in a triple-zeta basis with diffuse functions (quadruple zeta for CCSD(T)), on ωB97X-D3(BJ) structures, with a shared spin–orbit shift and, unless the value is vertical, zero-point energy. A member may never have been made. The check that follows covers only the members that are marked as within it. On 24 measured vertical ionisation energies of transition metals' compounds (d⁰ and d¹⁰ halides and oxides, metallocenes and two carbonyls), ωB97M-V is off by a mean of 0.22 eV (2.3%), which passes the limit of 5% that was set beforehand, as do its trends."], "members": [{"member": "Mo(O)H2 (X = H)", "ωB97M-V": 9.46, "PBE0-D3(BJ)": 9.49, "r²SCAN-D4": 9.39, "B2GP-PLYP-D3(BJ)": 9.45, "CCSD(T)": 9.46}, {"member": "MoOF2 (X = F)", "ωB97M-V": 10.11, "PBE0-D3(BJ)": 10.1, "r²SCAN-D4": 9.79, "B2GP-PLYP-D3(BJ)": 9.95, "CCSD(T)": 9.96}, {"member": "MoOCl2 (X = Cl)", "ωB97M-V": 9.66, "PBE0-D3(BJ)": 9.53, "r²SCAN-D4": 9.23, "B2GP-PLYP-D3(BJ)": 9.29, "CCSD(T)": 9.41}, {"member": "MoOBr2 (X = Br)", "ωB97M-V": 9.41, "PBE0-D3(BJ)": 9.2, "r²SCAN-D4": 8.91, "B2GP-PLYP-D3(BJ)": 8.94, "CCSD(T)": 9.08}, {"member": "MoOI2 (X = I)", "note": "ωB97M-V is 0.42 eV from CCSD(T) for this value, so the main value is unsure. In the reference determinant of CCSD(T), MoOI2⁺ at the neutral's structure is a mixture of spins (⟨S²⟩ is 0.99, against 0.75 for a pure doublet), which makes CCSD(T) and B2GP-PLYP-D3(BJ) less sure.", "ωB97M-V": 8.95, "PBE0-D3(BJ)": 8.66, "r²SCAN-D4": 8.39, "B2GP-PLYP-D3(BJ)": 8.6, "CCSD(T)": 8.53}, {"member": "MoO(NH2)2 (X = NH2, amido)", "note": "The methods disagree on the spin of MoO(NH2)2: the triplet is lower in PBE0-D3(BJ) and r²SCAN-D4, by up to 0.11 eV. The relaxed MoO(NH2)2 is taken as the singlet in every method.", "ωB97M-V": 7.18, "PBE0-D3(BJ)": 6.9, "r²SCAN-D4": 6.71, "B2GP-PLYP-D3(BJ)": 6.9, "CCSD(T)": 7.0}, {"member": "MoO(NMe2)2 (X = NMe2, dimethylamido)", "note": "In the reference determinant of B2GP-PLYP-D3(BJ), MoO(NMe2)2⁺ at the neutral's structure is a mixture of spins (⟨S²⟩ is 0.96, against 0.75 for a pure doublet), which makes B2GP-PLYP-D3(BJ) less sure.", "ωB97M-V": 6.39, "PBE0-D3(BJ)": 6.08, "r²SCAN-D4": 5.9, "B2GP-PLYP-D3(BJ)": 6.18}, {"member": "MoO(OH)2 (X = OH, hydroxo)", "note": "The singlet of MoO(OH)2 lies too close to its triplet to be sure of its spin.", "ωB97M-V": 8.65, "PBE0-D3(BJ)": 8.59, "r²SCAN-D4": 8.3, "B2GP-PLYP-D3(BJ)": 8.34, "CCSD(T)": 8.43}, {"member": "MoO(OMe)2 (X = OMe, methoxo)", "note": "The methods disagree on the spin of MoO(OMe)2: the triplet is lower in PBE0-D3(BJ) and r²SCAN-D4, by up to 0.10 eV. The relaxed MoO(OMe)2 is taken as the singlet in every method.", "ωB97M-V": 7.44, "PBE0-D3(BJ)": 7.13, "r²SCAN-D4": 6.91, "B2GP-PLYP-D3(BJ)": 7.11, "CCSD(T)": 7.26}, {"member": "MoO(acac)2 (X = acac, acetylacetonato)", "note": "ωB97M-V lies 0.37 eV outside the other functionals' range for this value, so the main value is unsure. In smaller compounds of transition metals where it did so, CCSD(T) usually lay towards the others.", "ωB97M-V": 6.12, "PBE0-D3(BJ)": 5.74, "r²SCAN-D4": 5.39, "B2GP-PLYP-D3(BJ)": 5.75}, {"member": "MoO(Me-amd)2 (X = Me-amd, N,N'-dimethylacetamidinato)", "ωB97M-V": 5.94, "PBE0-D3(BJ)": 5.69, "r²SCAN-D4": 5.54, "B2GP-PLYP-D3(BJ)": 5.65}], "agreement": {"margin": 0.05, "all methods": {"on_each_member's_sign": {"agree": 11, "disagree": 0}, "on_each_pair's_order": {"agree": 52, "disagree": 2, "too_close_to_tell": 1}}, "PBE0-D3(BJ) against ωB97M-V": {"on_each_member's_sign": {"agree": 11, "disagree": 0}, "on_each_pair's_order": {"agree": 52, "disagree": 0, "too_close_to_tell": 3}, "mean_difference": -0.2, "mean_absolute_difference_as_percent_of_the_mean_size": 2.5, "mean_absolute_difference_in_changes_between_members_as_percent_of_their_mean_size": 8.7}, "r²SCAN-D4 against ωB97M-V": {"on_each_member's_sign": {"agree": 11, "disagree": 0}, "on_each_pair's_order": {"agree": 52, "disagree": 2, "too_close_to_tell": 1}, "mean_difference": -0.441, "mean_absolute_difference_as_percent_of_the_mean_size": 5.4, "mean_absolute_difference_in_changes_between_members_as_percent_of_their_mean_size": 10.1}, "B2GP-PLYP-D3(BJ) against ωB97M-V": {"on_each_member's_sign": {"agree": 11, "disagree": 0}, "on_each_pair's_order": {"agree": 53, "disagree": 1, "too_close_to_tell": 1}, "mean_difference": -0.286, "mean_absolute_difference_as_percent_of_the_mean_size": 3.5, "mean_absolute_difference_in_changes_between_members_as_percent_of_their_mean_size": 7.6}, "CCSD(T) against ωB97M-V": {"on_each_member's_sign": {"agree": 8, "disagree": 0}, "on_each_pair's_order": {"agree": 26, "disagree": 0, "too_close_to_tell": 2}, "mean_difference": -0.216, "mean_absolute_difference_as_percent_of_the_mean_size": 2.4, "mean_absolute_difference_in_changes_between_members_as_percent_of_their_mean_size": 11.9}}}, {"quantity": "the adiabatic ionisation energy, in eV", "methods_and_checks": ["Single points in PySCF, in a triple-zeta basis with diffuse functions (quadruple zeta for CCSD(T)), on ωB97X-D3(BJ) structures, with a shared spin–orbit shift and, unless the value is vertical, zero-point energy. A member may never have been made. Each ion has the lowest form that any start reached. Other isomers weren't searched for, and may lie lower. The check that follows covers only the members that are marked as within it. On 23 measured adiabatic ionisation energies of transition metals' compounds (small oxides, carbonyls, Cp compounds and three monofluorides), ωB97M-V is off by a mean of 0.22 eV (2.9%), which passes the limit of 5% that was set beforehand, as do its trends."], "members": [{"member": "Mo(O)H2 (X = H)", "ωB97M-V": 8.33, "PBE0-D3(BJ)": 8.34, "r²SCAN-D4": 8.31, "B2GP-PLYP-D3(BJ)": 8.16, "CCSD(T)": 8.23}, {"member": "MoOF2 (X = F)", "ωB97M-V": 9.61, "PBE0-D3(BJ)": 9.57, "r²SCAN-D4": 9.33, "B2GP-PLYP-D3(BJ)": 9.41, "CCSD(T)": 9.54}, {"member": "MoOCl2 (X = Cl)", "ωB97M-V": 9.34, "PBE0-D3(BJ)": 9.2, "r²SCAN-D4": 8.97, "B2GP-PLYP-D3(BJ)": 9.02, "CCSD(T)": 9.2}, {"member": "MoOBr2 (X = Br)", "ωB97M-V": 9.14, "PBE0-D3(BJ)": 8.96, "r²SCAN-D4": 8.72, "B2GP-PLYP-D3(BJ)": 8.72, "CCSD(T)": 8.95}, {"member": "MoOI2 (X = I)", "ωB97M-V": 8.85, "PBE0-D3(BJ)": 8.6, "r²SCAN-D4": 8.38, "B2GP-PLYP-D3(BJ)": 8.28, "CCSD(T)": 8.53}, {"member": "MoO(NH2)2 (X = NH2, amido)", "note": "The methods disagree on the spin of MoO(NH2)2: the triplet is lower in PBE0-D3(BJ) and r²SCAN-D4, by up to 0.11 eV. The relaxed MoO(NH2)2 is taken as the singlet in every method.", "ωB97M-V": 7.13, "PBE0-D3(BJ)": 6.86, "r²SCAN-D4": 6.71, "B2GP-PLYP-D3(BJ)": 6.9, "CCSD(T)": 7.02}, {"member": "MoO(NMe2)2 (X = NMe2, dimethylamido)", "ωB97M-V": 6.35, "PBE0-D3(BJ)": 6.06, "r²SCAN-D4": 5.92, "B2GP-PLYP-D3(BJ)": 6.11}, {"member": "MoO(OH)2 (X = OH, hydroxo)", "note": "The singlet of MoO(OH)2 lies too close to its triplet to be sure of its spin.", "ωB97M-V": 8.0, "PBE0-D3(BJ)": 7.95, "r²SCAN-D4": 7.76, "B2GP-PLYP-D3(BJ)": 7.76, "CCSD(T)": 7.9}, {"member": "MoO(OMe)2 (X = OMe, methoxo)", "note": "The methods disagree on the spin of MoO(OMe)2: the triplet is lower in PBE0-D3(BJ) and r²SCAN-D4, by up to 0.10 eV. The relaxed MoO(OMe)2 is taken as the singlet in every method.", "ωB97M-V": 7.31, "PBE0-D3(BJ)": 7.03, "r²SCAN-D4": 6.84, "B2GP-PLYP-D3(BJ)": 7.01, "CCSD(T)": 7.19}, {"member": "MoO(acac)2 (X = acac, acetylacetonato)", "note": "ωB97M-V lies 0.31 eV outside the other functionals' range for this value, so the main value is unsure. In smaller compounds of transition metals where it did so, CCSD(T) usually lay towards the others.", "ωB97M-V": 5.71, "PBE0-D3(BJ)": 5.34, "r²SCAN-D4": 5.08, "B2GP-PLYP-D3(BJ)": 5.4}, {"member": "MoO(Me-amd)2 (X = Me-amd, N,N'-dimethylacetamidinato)", "ωB97M-V": 5.76, "PBE0-D3(BJ)": 5.5, "r²SCAN-D4": 5.4, "B2GP-PLYP-D3(BJ)": 5.52}], "agreement": {"margin": 0.05, "all methods": {"on_each_member's_sign": {"agree": 11, "disagree": 0}, "on_each_pair's_order": {"agree": 54, "disagree": 0, "too_close_to_tell": 1}}, "PBE0-D3(BJ) against ωB97M-V": {"on_each_member's_sign": {"agree": 11, "disagree": 0}, "on_each_pair's_order": {"agree": 54, "disagree": 0, "too_close_to_tell": 1}, "mean_difference": -0.193, "mean_absolute_difference_as_percent_of_the_mean_size": 2.5, "mean_absolute_difference_in_changes_between_members_as_percent_of_their_mean_size": 8.4}, "r²SCAN-D4 against ωB97M-V": {"on_each_member's_sign": {"agree": 11, "disagree": 0}, "on_each_pair's_order": {"agree": 54, "disagree": 0, "too_close_to_tell": 1}, "mean_difference": -0.374, "mean_absolute_difference_as_percent_of_the_mean_size": 4.8, "mean_absolute_difference_in_changes_between_members_as_percent_of_their_mean_size": 10.1}, "B2GP-PLYP-D3(BJ) against ωB97M-V": {"on_each_member's_sign": {"agree": 11, "disagree": 0}, "on_each_pair's_order": {"agree": 54, "disagree": 0, "too_close_to_tell": 1}, "mean_difference": -0.295, "mean_absolute_difference_as_percent_of_the_mean_size": 3.8, "mean_absolute_difference_in_changes_between_members_as_percent_of_their_mean_size": 7.2}, "CCSD(T) against ωB97M-V": {"on_each_member's_sign": {"agree": 8, "disagree": 0}, "on_each_pair's_order": {"agree": 28, "disagree": 0}, "mean_difference": -0.144, "mean_absolute_difference_as_percent_of_the_mean_size": 1.7, "mean_absolute_difference_in_changes_between_members_as_percent_of_their_mean_size": 7.4}}}, {"quantity": "the adiabatic electron affinity, in eV", "methods_and_checks": ["Single points in PySCF, in a triple-zeta basis with diffuse functions (quadruple zeta for CCSD(T)), on ωB97X-D3(BJ) structures, with a shared spin–orbit shift and, unless the value is vertical, zero-point energy. A member may never have been made. Each ion has the lowest form that any start reached. Other isomers weren't searched for, and may lie lower. The check that follows covers only the members that are marked as within it. On 36 measured adiabatic electron affinities of transition metals' compounds (mostly oxides and carbonyls, with only two halides), ωB97M-V is off by a mean of 0.20 eV (9.8%), which passes the limit of 12% that was set beforehand, as do its trends."], "members": [{"member": "Mo(O)H2 (X = H)", "note": "The methods disagree on the spin of Mo(O)H2⁻: the quartet is lower in PBE0-D3(BJ) and r²SCAN-D4, by up to 0.15 eV. The relaxed Mo(O)H2⁻ is taken as the doublet in every method. In the reference determinant of CCSD(T), Mo(O)H2⁻ is a mixture of spins (⟨S²⟩ is 1.12, against 0.75 for a pure doublet), which makes CCSD(T) less sure.", "ωB97M-V": 1.41, "PBE0-D3(BJ)": 1.26, "r²SCAN-D4": 1.31, "B2GP-PLYP-D3(BJ)": 1.31, "CCSD(T)": 1.37}, {"member": "MoOF2 (X = F)", "ωB97M-V": 1.73, "PBE0-D3(BJ)": 1.55, "r²SCAN-D4": 1.52, "B2GP-PLYP-D3(BJ)": 1.66, "CCSD(T)": 1.73}, {"member": "MoOCl2 (X = Cl)", "ωB97M-V": 2.21, "PBE0-D3(BJ)": 1.97, "r²SCAN-D4": 1.91, "B2GP-PLYP-D3(BJ)": 2.07, "CCSD(T)": 2.15}, {"member": "MoOBr2 (X = Br)", "ωB97M-V": 2.31, "PBE0-D3(BJ)": 2.05, "r²SCAN-D4": 1.97, "B2GP-PLYP-D3(BJ)": 2.14, "CCSD(T)": 2.24}, {"member": "MoOI2 (X = I)", "ωB97M-V": 2.49, "PBE0-D3(BJ)": 2.19, "r²SCAN-D4": 2.09, "B2GP-PLYP-D3(BJ)": 2.25, "CCSD(T)": 2.37}, {"member": "MoO(NH2)2 (X = NH2, amido)", "note": "The methods disagree on the spin of MoO(NH2)2: the triplet is lower in PBE0-D3(BJ) and r²SCAN-D4, by up to 0.11 eV. The relaxed MoO(NH2)2 is taken as the singlet in every method.", "ωB97M-V": 0.91, "PBE0-D3(BJ)": 0.91, "r²SCAN-D4": 0.87, "B2GP-PLYP-D3(BJ)": 0.87, "CCSD(T)": 0.94}, {"member": "MoO(NMe2)2 (X = NMe2, dimethylamido)", "ωB97M-V": 0.73, "PBE0-D3(BJ)": 0.69, "r²SCAN-D4": 0.64, "B2GP-PLYP-D3(BJ)": 0.5}, {"member": "MoO(OH)2 (X = OH, hydroxo)", "note": "The singlet of MoO(OH)2 lies too close to its triplet to be sure of its spin.", "ωB97M-V": 1.28, "PBE0-D3(BJ)": 1.14, "r²SCAN-D4": 1.15, "B2GP-PLYP-D3(BJ)": 1.26, "CCSD(T)": 1.37}, {"member": "MoO(OMe)2 (X = OMe, methoxo)", "note": "The methods disagree on the spin of MoO(OMe)2: the triplet is lower in PBE0-D3(BJ) and r²SCAN-D4, by up to 0.10 eV. The relaxed MoO(OMe)2 is taken as the singlet in every method.", "ωB97M-V": 1.06, "PBE0-D3(BJ)": 1.07, "r²SCAN-D4": 1.04, "B2GP-PLYP-D3(BJ)": 0.91, "CCSD(T)": 1.02}, {"member": "MoO(acac)2 (X = acac, acetylacetonato)", "note": "The methods disagree on the spin of MoO(acac)2⁻: the doublet is lower in ωB97M-V, by up to 0.23 eV. The relaxed MoO(acac)2⁻ is taken as the quartet in every method.", "ωB97M-V": 0.27, "PBE0-D3(BJ)": 0.86, "r²SCAN-D4": 1.25, "B2GP-PLYP-D3(BJ)": 0.48}, {"member": "MoO(Me-amd)2 (X = Me-amd, N,N'-dimethylacetamidinato)", "note": "In ωB97M-V the anion lies above the neutral and a free electron, so it's at best metastable. ", "ωB97M-V": -0.66, "PBE0-D3(BJ)": -0.5, "r²SCAN-D4": -0.33, "B2GP-PLYP-D3(BJ)": -0.63}], "agreement": {"margin": 0.05, "all methods": {"on_each_member's_sign": {"agree": 11, "disagree": 0}, "on_each_pair's_order": {"agree": 49, "disagree": 4, "too_close_to_tell": 2}}, "PBE0-D3(BJ) against ωB97M-V": {"on_each_member's_sign": {"agree": 11, "disagree": 0}, "on_each_pair's_order": {"agree": 53, "disagree": 1, "too_close_to_tell": 1}, "mean_difference": -0.05, "mean_absolute_difference_as_percent_of_the_mean_size": 13.7, "mean_absolute_difference_in_changes_between_members_as_percent_of_their_mean_size": 24.2}, "r²SCAN-D4 against ωB97M-V": {"on_each_member's_sign": {"agree": 11, "disagree": 0}, "on_each_pair's_order": {"agree": 51, "disagree": 4}, "mean_difference": -0.0291, "mean_absolute_difference_as_percent_of_the_mean_size": 19.5, "mean_absolute_difference_in_changes_between_members_as_percent_of_their_mean_size": 35.6}, "B2GP-PLYP-D3(BJ) against ωB97M-V": {"on_each_member's_sign": {"agree": 11, "disagree": 0}, "on_each_pair's_order": {"agree": 52, "disagree": 0, "too_close_to_tell": 3}, "mean_difference": -0.0836, "mean_absolute_difference_as_percent_of_the_mean_size": 9.3, "mean_absolute_difference_in_changes_between_members_as_percent_of_their_mean_size": 13.3}, "CCSD(T) against ωB97M-V": {"on_each_member's_sign": {"agree": 8, "disagree": 0}, "on_each_pair's_order": {"agree": 27, "disagree": 0, "too_close_to_tell": 1}, "mean_difference": -0.0262, "mean_absolute_difference_as_percent_of_the_mean_size": 3.4, "mean_absolute_difference_in_changes_between_members_as_percent_of_their_mean_size": 10.5}}}, {"quantity": "the peak of the total cross section for ionisation by electrons, in Å²", "methods_and_checks": ["The binary-encounter-Bethe (BEB) model, on PySCF's Hartree–Fock orbitals with its threshold moved to DFT's ionisation energy, or on G₀W₀'s levels from ωB97X-D3(BJ). Both have core potentials beyond Ne. On 1 measured peak cross section of a transition metal's compound, BEB on Hartree–Fock's levels is off by 0.30 Å² (2.0%), but that is too few to judge."], "members": [{"member": "Mo(O)H2 (X = H)", "BEB on Hartree–Fock's levels": 6.59, "BEB on G₀W₀'s levels": 7.57}, {"member": "MoOF2 (X = F)", "BEB on Hartree–Fock's levels": 6.9, "BEB on G₀W₀'s levels": 8.35}, {"member": "MoOCl2 (X = Cl)", "BEB on Hartree–Fock's levels": 11.0, "BEB on G₀W₀'s levels": 12.8}, {"member": "MoOBr2 (X = Br)", "BEB on Hartree–Fock's levels": 12.6, "BEB on G₀W₀'s levels": 14.5}, {"member": "MoOI2 (X = I)", "BEB on Hartree–Fock's levels": 14.9, "BEB on G₀W₀'s levels": 17.0}, {"member": "MoO(NH2)2 (X = NH2, amido)", "note": "The methods disagree on the spin of MoO(NH2)2: the triplet is lower in PBE0-D3(BJ) and r²SCAN-D4, by up to 0.11 eV. The relaxed MoO(NH2)2 is taken as the singlet in every method.", "BEB on Hartree–Fock's levels": 11.4, "BEB on G₀W₀'s levels": 13.1}, {"member": "MoO(NMe2)2 (X = NMe2, dimethylamido)", "BEB on Hartree–Fock's levels": 21.5, "BEB on G₀W₀'s levels": 24.8}, {"member": "MoO(OH)2 (X = OH, hydroxo)", "note": "The singlet of MoO(OH)2 lies too close to its triplet to be sure of its spin.", "BEB on Hartree–Fock's levels": 8.95, "BEB on G₀W₀'s levels": 10.8}, {"member": "MoO(OMe)2 (X = OMe, methoxo)", "note": "The methods disagree on the spin of MoO(OMe)2: the triplet is lower in PBE0-D3(BJ) and r²SCAN-D4, by up to 0.10 eV. The relaxed MoO(OMe)2 is taken as the singlet in every method.", "BEB on Hartree–Fock's levels": 14.3, "BEB on G₀W₀'s levels": 16.6}, {"member": "MoO(acac)2 (X = acac, acetylacetonato)", "BEB on Hartree–Fock's levels": 33.5, "BEB on G₀W₀'s levels": 39.6}, {"member": "MoO(Me-amd)2 (X = Me-amd, N,N'-dimethylacetamidinato)", "BEB on Hartree–Fock's levels": 34.1, "BEB on G₀W₀'s levels": 40.2}], "agreement": {"BEB on G₀W₀'s levels against BEB on Hartree–Fock's levels": {"on_each_member's_sign": {"agree": 11, "disagree": 0}, "on_each_pair's_order": {"agree": 55, "disagree": 0}, "mean_difference": 2.69, "mean_absolute_difference_as_percent_of_the_mean_size": 16.8, "mean_absolute_difference_in_changes_between_members_as_percent_of_their_mean_size": 17.2}}}, {"quantity": "the mean static electronic polarisability, in Å³", "methods_and_checks": ["ωB97M-V without its VV10 term, in PySCF, with all electrons in x2c-TZVPPall and diffuse functions. The polarisability is the electronic part alone, from the dipole in small static fields. The check that follows covers only the members that are marked as within it. On 16 measured polarisabilities (of hydrides, halides, three metallocenes and OsO4), ωB97M-V is off by a mean of 0.31 Å³ (3.6%), which passes the limit of 6% that was set beforehand, as do its trends."], "members": [{"member": "Mo(O)H2 (X = H)", "ωB97M-V": 7.28}, {"member": "MoOF2 (X = F)", "ωB97M-V": 5.75}, {"member": "MoOCl2 (X = Cl)", "ωB97M-V": 10.3}, {"member": "MoOBr2 (X = Br)", "ωB97M-V": 12.8}, {"member": "MoOI2 (X = I)", "ωB97M-V": 17.1}, {"member": "MoO(NH2)2 (X = NH2, amido)", "note": "The methods disagree on the spin of MoO(NH2)2: the triplet is lower in PBE0-D3(BJ) and r²SCAN-D4, by up to 0.11 eV. The relaxed MoO(NH2)2 is taken as the singlet in every method.", "ωB97M-V": 9.97}, {"member": "MoO(NMe2)2 (X = NMe2, dimethylamido)", "ωB97M-V": 18.5}, {"member": "MoO(OH)2 (X = OH, hydroxo)", "note": "The singlet of MoO(OH)2 lies too close to its triplet to be sure of its spin.", "ωB97M-V": 7.58}, {"member": "MoO(OMe)2 (X = OMe, methoxo)", "note": "The methods disagree on the spin of MoO(OMe)2: the triplet is lower in PBE0-D3(BJ) and r²SCAN-D4, by up to 0.10 eV. The relaxed MoO(OMe)2 is taken as the singlet in every method.", "ωB97M-V": 12.6}, {"member": "MoO(acac)2 (X = acac, acetylacetonato)", "ωB97M-V": 27.0}, {"member": "MoO(Me-amd)2 (X = Me-amd, N,N'-dimethylacetamidinato)", "ωB97M-V": 25.1}]}]}